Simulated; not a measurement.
{"formula": "Pt0.933Ag0.067S", "space_group": "P4_2/mmc", "property": "random alloy", "of": {"alloy": "Pt1-xAgxS", "x": 0.067}, "method": {"name": "r²SCAN on a special quasirandom cell of 60 atoms, at 0 K and without the entropy of mixing; the gap is HSE06's without spin–orbit coupling, from that cell's highest filled level to its lowest empty one", "program": "The DFT code, and icet 4.0 for the arrangement", "known_error": "In our tests on nine compounds of Pd, Pt or Ir without moments, none an oxide, fluoride or chloride, HSE06 missed the measured gap by 0.3 eV on average, either way."}, "notes": ["The gap is that of one small arrangement, whose outermost levels may lie on a few atoms, so it can differ in a larger cell.", "Pt and Ag differ by an odd number of valence electrons. The cell has no spin and no defect to compensate that, where a real alloy may trap or compensate its carriers.", "In our tests two codes' mixing energies differed by up to 1.3 meV per atom, which here would be 0.04 eV in the interaction parameter.", "Spin–orbit coupling is left out, which may narrow the gap.", "The cell holds only 2 Ag atoms, so it is a rough stand-in for a random alloy.", "The distances are means over each shared site's 4 nearest atoms.", "The formation energy is relative to fcc Pt, fcc Ag and orthorhombic S₈."], "values": {"band_gap_eV": 0.39, "mixing_energy_meV_per_atom": 5.8, "interaction_parameter_eV_per_shared_site": 0.185, "formation_energy_eV_per_atom": -0.504, "density_g_per_cm3": 9.72, "volume_Å3_per_atom": 18.9, "volume_above_vegards_law_percent": 0.0, "mean_nearest_neighbour_distances_Å": {"Pt–S": 2.32, "Ag–S": 2.45}}, "structure": {"cell": {"a": 3.51, "c": 6.137}, "sites": [[{"Pt": 0.933, "Ag": 0.067}, "2c", 0, 0.5, 0], ["S", "2e", 0, 0, 0.25]], "relaxed_in": "r²SCAN", "starting_structure": "one between the relaxed PtS and AgS, both begun in the structure of PtS, which is a measured one from the Crystallography Open Database"}, "ground_state": {"method": "r²SCAN", "program": "dft", "energy_above_hull_meV_per_atom": 15}, "notes_on_the_results": {"notes": ["Among measured and predicted phases the hull is of PtS (P4_2/mmc), Ag2S (Cmcm) and PtS2 (P-3m1), and lies 9 meV per atom below the end members in this structure, from which the mixing energy is taken.", "Neither end member was found to have moments, and the cell was calculated without spin. Another cell, which was started with parallel spins on Ag, gave a mixing energy of 5.8 meV per atom, at x = 0.0667.", "The structure is the supercell's average, in PtS's symmetry, and the atoms lie up to 0.24 Å from its sites. A learned potential took the relaxation's first steps, and DFT finished it."]}, "run_times": {"this_property": ["r²SCAN single point, 4 runs (4 atoms): from 3 s (128 k-points, spin-polarised) to 6 s (150 k-points) on 4 vCPUs (Intel Xeon), summing to 16 s.", "r²SCAN relaxation (4 atoms, 294 k-points, 5 steps): 5 s on 4 vCPUs (Intel Xeon).", "r²SCAN single point with band energies, 3 runs (4 atoms, 294 k-points): from 4 s (bands at 11 k-points) to 6 s (bands at 167 k-points) on 4 vCPUs (Intel Xeon), summing to 14 s.", "r²SCAN+SOC single point with band energies (4 atoms, 150 k-points, bands at 12 k-points): 9 s on 4 vCPUs (Intel Xeon).", "The learned potential PET-MAD, first guess at the structure, which DFT may not use (4 atoms): 15 s on 4 vCPUs (AMD EPYC).", "r²SCAN single point, 4 runs (4 atoms): from 4 s (384 k-points, light settings) to 6 s (384 k-points, spin-polarised, light settings) on 4 vCPUs (AMD EPYC), summing to 22 s.", "r²SCAN single point, 2 runs (60 atoms, 120 k-points): 3.7 to 4.2 min each on 16 vCPUs (AMD EPYC).", "r²SCAN relaxation (4 atoms, 392 k-points, 5 steps): 10 s on 4 vCPUs (AMD EPYC).", "r²SCAN relaxation, 4 runs: from 9 s (4 atoms, 2,268 k-points, 5 steps) to 6.1 min (60 atoms, 36 k-points, spin-polarised, 5 steps) on 16 vCPUs (AMD EPYC), summing to 15 min.", "r²SCAN single point with band energies (4 atoms, 486 k-points, bands at 234 k-points): 13 s on 4 vCPUs (AMD EPYC).", "r²SCAN single point with band energies, 3 runs (60 atoms, 36 k-points): from 1.8 min (bands at 15 k-points) to 3.3 min (bands at 40 k-points) on 16 vCPUs (AMD EPYC), summing to 7.8 min.", "The learned potential PET-OMat, relaxations of the shaken end members, with the choice of their supercell (60 atoms): 43 s on 4 vCPUs (AMD EPYC).", "icet and the learned potential PET-OMat, search for a special quasirandom structure, and its relaxation to start DFT from (60 atoms): 48 s on 4 vCPUs (AMD EPYC).", "HSE06 single point with band energies, 2 runs (60 atoms, 6 k-points): 2.2 min (bands at 3 k-points) and 6.8 min (bands at 14 k-points) on 32 vCPUs.", "HSE06 single point (60 atoms, 6 k-points): 68 s on 32 vCPUs (AMD EPYC).", "Together these used 14 vCPU-hours.", "Of these, the runs added for a random alloy's supercell (methods run: r²SCAN, a learned potential, HSE06) used 14 vCPU-hours.", "A calculation may also rest on runs that weren't added for it.", "Its runs, timed or not, include those on its pure end members."]}}